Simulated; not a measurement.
{"formula": "K2Fe2O(AsO4)2", "space_group": "Pnma", "property": "altermagnetism and spin splitting", "method": {"name": "r²SCAN+U (U = 2.5 eV on Fe)", "program": "dft", "known_error": "Its classing of a given order agreed with a second analysis for all 137 antiferromagnets in our tests, and r²SCAN overstated the largest splitting by 40% in the one metal that we set against photoemission (Yang et al., arXiv:2405.12575)."}, "notes": ["These values belong to the calculated collinear order, which may well not be the real one, and another order would have others.", "The remaining notes are on the crystal's structure and ground state.", "A non-collinear magnetic order, of which none was calculated, may be lower.", "In our tests on oxides, the gap in r²SCAN with a U missed measured ones by 0.5 eV on average, and was about as often too wide as too narrow.", "r²SCAN+U can choose the wrong magnetic order, or give one to a crystal that really has none."], "caution": "Some of these results are doubtful; see the notes after them.", "structure": {"cell": {"a": 8.55, "b": 5.772, "c": 17.908}, "sites": [["K", "4c", 0.0436, 0.25, 0.2337], ["K", "4c", 0.0959, 0.25, 0.6315], ["Fe", "4a", 0, 0, 0], ["Fe", "4c", 0.2146, 0.25, 0.4326], ["As", "4c", 0.183, 0.25, 0.8518], ["As", "4c", 0.3244, 0.25, 0.0592], ["O", "4c", 0.0075, 0.25, 0.4754], ["O", "4c", 0.0448, 0.25, 0.9226], ["O", "4c", 0.0852, 0.25, 0.7728], ["O", "4c", 0.322, 0.25, 0.1518], ["O", "4c", 0.4391, 0.25, 0.4341], ["O", "8d", 0.1984, 0.5128, 0.3616], ["O", "8d", 0.2328, 0.0076, 0.0249]], "relaxed_in": "r²SCAN+U (U = 2.5 eV on Fe)", "starting_structure": "a calculated one from the Materials Project"}, "values": {"is_altermagnet": true, "largest_spin_moment_within_a_sphere_μB": 3.94, "wave_type": "d", "mean_splitting_in_the_top_1_eV_of_filled_states_eV": 0.001, "mean_splitting_in_the_bottom_1_eV_of_empty_states_eV": 0.0, "largest_splitting_in_those_filled_states_eV": 0.032, "is_clearly_below_other_sorts_of_order": false, "best_other_order_less_best_altermagnet_meV_per_magnetic_atom": 0.0}, "ground_state": {"method": "r²SCAN+U", "program": "dft", "energy_above_hull_meV_per_atom": 0, "magnetic_order": "antiferromagnetic"}, "notes_on_the_results": {"notes": ["In the calculated order, spins are parallel out to 2.89 Å, and opposed in all of the Fe1–Fe2 pairs at 3.08 Å. An element's sites are numbered as they come in the structure. The real crystal's pattern can be another.", "It is an altermagnet, of d-wave type. No translation or inversion takes one spin's atoms to the other's, but a twofold screw rotation does. So the two spins' bands are split, with a sign that changes across two surfaces through Γ. Of the orders that were searched, the best that isn't an altermagnet lies within 0.5 meV per Fe of it, which is too close to rank. An order that alternates from cell to cell is no altermagnet. For each of the 7 distinct ways to double the cell, the one that is most like this order was also run, with no atom moved from this order's own relaxed structure. The lowest of those, which alternates across the (001) planes, lies within 0.5 meV per Fe of it, which is too close to rank. The energy that is given for the best other order counts the lowest of the doubled cells too.", "The splittings leave out spin–orbit coupling, and are between each band and the same band of the other spin at its k-point. A mean splitting is over a mesh of 251 k-points that is skewed to keep off the planes where symmetry allows no splitting. The largest splitting found in the top 1 eV of the filled states is 0.032 eV, between −1.02 and −0.98 eV from the valence top, at a point near k = (0.3, 0.02, 0.25). Bands are paired in order of energy, which understates a splitting where they cross. Here k is in the reciprocal axes of the conventional cell."]}, "run_times": {"this_property": ["r²SCAN+U single point with band energies (60 atoms, 60 k-points, bands at 125 k-points, spin-polarised): 13 min on 16 vCPUs (Intel Xeon).", "r²SCAN+U single point, 8 runs (spin-polarised): from 79 s (60 atoms, 32 k-points) to 9.3 min (120 atoms, 16 k-points) on 16 vCPUs, summing to 33 min.", "Together these used 12 vCPU-hours."]}}